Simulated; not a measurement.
{"formula": "TlI", "space_group": "Cmcm", "property": "lattice thermal conductivity", "of": {"temperature_K": 600}, "method": {"name": "the phonons' Boltzmann equation with three-phonon, four-phonon and isotope scattering, and wave-like tunnelling between branches, on forces from r²SCAN+rVV10", "program": "The DFT code, phono3py 4.13 and FourPhonon 1.3, with our own scripts for the force constants", "known_error": "In our tests near 300 K, some in PBEsol, crystals that were too anharmonic for this method or had imaginary modes came out at 0.3 to 4 times the measured value."}, "notes": ["Wavevectors q are in the reciprocal axes of the conventional cell. After ≡ comes the shortest equivalent one.", "The vibrations are calculated without spin–orbit coupling, which can shift them with such heavy atoms.", "The remaining notes are on the crystal's structure and ground state.", "Without spin–orbit coupling, the gap in r²SCAN+rVV10 of a halide of Tl or Pb is typically about 10% too narrow.", "With spin–orbit coupling a gap in r²SCAN+rVV10 is usually too narrow, so it needn't be nearer the real one than the gap without."], "caution": "Some of these results are doubtful; see the notes after them.", "structure": {"cell": {"a": 4.598, "b": 12.843, "c": 5.174}, "sites": [["Tl", "4c", 0, 0.1041, 0.25], ["I", "4c", 0, 0.3625, 0.25]], "relaxed_in": "r²SCAN+rVV10", "starting_structure": "a measured one from the Crystallography Open Database"}, "values": {"conductivity_W_per_m_K": null}, "ground_state": {"method": "r²SCAN+rVV10", "program": "dft", "energy_above_hull_meV_per_atom": 0, "magnetic_order": "none"}, "notes_on_the_results": {"notes": ["The conductivity isn't settled, since in displacements as large as thermal motion's at 600 K the cubic forces are 46.1% of the harmonic ones, and we trust force constants of the lattice at rest only up to 30%. The fitted force constants give no imaginary phonon.", "Its phonons' widths are on average 21.5% of their frequencies, counting none as over 100%, where we trust this perturbation theory only up to 8%. Without four-phonon scattering, whose calculated rates are unsure once they are so high, the mean width would be 11.2%. The solution itself came to 0.25 W/(m K), as a mean over directions. That and the figures below may be far off, and count as no values. In our tests, crystals that were too anharmonic mostly came out at 0.4 to 0.9 times their measured conductivities, but CuI at 4 times. The force constants were fitted to the forces in 128 randomly displaced supercells, with Born charges found by perturbation theory with r²SCAN.", "By direction, the solution came to 0.25 W/(m K) along a, 0.20 along b and 0.29 along c.", "The heat capacity is 1.08 MJ/(m³ K). In displacements as large as classical thermal motion's, the cubic forces are 46% of the harmonic ones. The strongest bonds set that figure, which says little of a loosely held atom. Over all the modes, most of which carry little heat, the phonons' widths are on average 21.5% of their frequencies, and would be 11.2% without four-phonon scattering. Four-phonon collisions make 35% of the scattering of those that carry the heat.", "Half of the heat is carried by phonons below 20 cm⁻¹, and nine tenths below 49, in a spectrum that reaches 94. Half is carried by free paths of over 2.3 nm, in modes that hold 2.7% of the heat capacity. Half is carried by phonons that are faster than 0.98 km/s, and half by those that live longer than 2.2 ps. These medians follow whichever modes still carry the heat, so more scattering can raise them.", "By frequency, in steps of 10 cm⁻¹ from zero, the shares of the heat are 18, 31, 21, 10, 10, 4 and 3%, with 3% above 70. By branch, counted from the lowest at each wavevector, the first 6 carry 30, 23, 18, 6, 10 and 7%, and the other 6 together 8%.", "These are the 8 modes with the largest shares of the heat on this mesh of 3,570 wavevectors, each with its number of equivalent wavevectors, its frequency, speed and lifetime, and their joint share: branch 3 at q = (0, 1/7, 1/15), ×4, 11 cm⁻¹, 1.9 km/s, 14 ps, 1.6%; branch 3 at q = (0, 0, 1/15), ×2, 8 cm⁻¹, 1.9 km/s, 24 ps, 1.5%; branch 2 at q = (0, 1/7, 0), ×2, 3 cm⁻¹, 0.92 km/s, 120 ps, 1.4%; branch 3 at q = (1/17, 0, 0), ×2, 8 cm⁻¹, 2.0 km/s, 20 ps, 1.4%; branch 1 at q = (1/17, 0, 1/15), ×4, 6 cm⁻¹, 0.80 km/s, 64 ps, 1.2%; branch 1 at q = (1/17, 1/7, 1/15), ×8, 6 cm⁻¹, 0.81 km/s, 35 ps, 1.2%; branch 3 at q = (1/17, 1/7, 0), ×4, 10 cm⁻¹, 1.8 km/s, 11 ps, 1.1%; branch 1 at q = (0, 0, 1/15), ×2, 4 cm⁻¹, 0.99 km/s, 56 ps, 1.0%. The modes nearest Γ also stand for the longer waves that the mesh misses, so their shares, and those of the lowest frequencies, depend on the mesh. The four-phonon rates are sampled at random, so the lifetime and share of a mode that is scattered mostly that way can be far off.", "It would be 41% higher without four-phonon scattering, the same with one isotope of each element, and the same by relaxation times, which treat every collision as resisting the flow. Tunnelling between modes gives 33% of it, or 0.08 W/(m K), which is left out of the shares of the heat above. Our own correction for the longest sound waves, which phono3py's mesh samples poorly, gives 5% of the conductivity. In grains of 100 nm, whose walls scatter every phonon, it is 0.23 W/(m K), or 92% as much. That includes 0.08 W/(m K) of tunnelling, which was calculated again with the walls' scattering added to the modes' widths. Of the heat in those grains, tunnelling aside, half is carried below 22 cm⁻¹ and nine tenths below 51, and the lowest three branches carry 68%. With tunnelling, the conductivity within such a grain is 0.23 W/(m K) along a, 0.19 along b and 0.27 along c. Tunnelling isn't calculated again for the mean values without four-phonon scattering and with one isotope of each element, but is held at 0.08 W/(m K).", "By the fitted force constants, the lowest optical mode at Γ is 24 cm⁻¹, moving the atoms mostly along a, with 91% of its kinetic energy on Tl; and the lowest mode of the waves that double the cell, at the zone-boundary point q = (1, 0, 0) ≡ (0, 1, 0), is 18 cm⁻¹, moving the atoms mostly along a, with 76% of its kinetic energy on Tl and 24% on I. Under 40 cm⁻¹ the fit can be off by tens of cm⁻¹, and can hide a weak instability. A mode can be low because its atoms are heavy, so these shares needn't show which atom is held most loosely.", "At 600 K its phonons are strongly damped. Heat then also shifts their frequencies, which is left out, and can change the value by a third or more.", "A separate calculation of its harmonic spectrum, by frozen waves, found no imaginary mode at its own wavevectors."]}, "run_times": {"this_property": ["Drawing of randomly displaced supercells: 1 s on 4 vCPUs (AMD EPYC).", "r²SCAN+rVV10 single point, 118 runs: from 16 s (16 atoms, 2×2×2 k-mesh) to 43 s (24 atoms, 2×2×2 k-mesh) on 4 vCPUs (Intel Xeon), summing to 55 min.", "r²SCAN+rVV10 single point, 14 runs: from 5 s (28 atoms, 6 k-points) to 19 s (28 atoms, 2×2×2 k-mesh) on 16 vCPUs, summing to 2.4 min.", "r²SCAN DFPT permittivity and Born charges with their ground state (4 atoms, 120 k-points, further k-points of its own for the field's response): 1.8 min on 4 vCPUs (Intel Xeon).", "phono3py and FourPhonon, phonon Boltzmann transport with three-phonon scattering and randomly sampled four-phonon processes, after a fit of force constants to given forces (4 atoms, 3,570 three-phonon q-points): 5.7 min on 16 vCPUs (AMD EPYC).", "Together these used 5.9 vCPU-hours."]}}